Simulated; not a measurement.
{"what": "Modifying a surface, as before an etch: added HCl, on a rearranged form of bare monoclinic ZrO₂(001)", "coverage": "3 HCl molecules in the cell, which is 2.8 per nm², or 3/4 for each (1×1) cell of the unreconstructed face", "series": "The coverage changes, through 1, 3, 6, 9 and 12 in the cell.", "method": "Plane-wave PAW DFT in our DFT code, with a smooth cutoff centred on 570 eV, a Γ-centred 2×2 mesh, a dipole correction, and Gaussian smearing of 0.02 eV, extrapolated to zero. Slabs and gases were relaxed in r²SCAN+rVV10. RPBE, rev-vdW-DF2 and HSE06 are single points on the r²SCAN+rVV10 structures and lattice, and of those only rev-vdW-DF2 has dispersion. The cell keeps the untreated lattice, so a modified layer can be strained. Energies have no zero-point, thermal or spin–orbit terms, and none is a barrier. Each slab's energy had a search for lower electronic states, spin-polarised ones included (a lighter one in HSE06). Each gas is the lowest of a few shapes, in each functional's own lowest spin, which needn't be the measured ground state.", "starting_surface": "Zr₃₂O₆₄, over 107.3 Å². The slab was cut from the bulk crystal, with 4 trilayers, of which the lowest is held. Its back is bare and relaxed. All that, and any count in its name, describes the surface as it was first made. A further search with nothing added, on learned potentials and then in DFT, found a rearranged form, which is the start here. Its energy against the first, in eV a cell, is -0.31 in r²SCAN+rVV10, -0.10 in RPBE and -0.19 in rev-vdW-DF2. Back bonds broken: 2 Zr–O. New ones: 2 Zr–O. A real surface needn't have this form.", "search": "Basin hopping with short anneals, on the learned potentials PET-MAD-XS and PET-MAD-S (1.6), which have no spin, tried 5,563 structures, with the added atoms on the surface, in its bonds and beneath it. From the lowest, 200 more were tried on another learned potential. The lowest from a search that began on the surface as it was first made was a start and a candidate too. The lowest structures on like materials and with other added elements were also tried here, first on a learned potential. The structure shown was missed by this coverage's own search, and made from the lowest with another element in the added one's place. The surface's own atoms could move, but none was added or lost. A structure didn't count if a molecule had come off (but for a hydride that hydrogen bonds hold), if two like added atoms had bonded, if one lay among the held atoms, or if it stood over 6 Å above the starting top. DFT calculated 23 of them and relaxed 19, with PET-MAD-S choosing the optimiser's steps. The lowest in this cell needn't be the real surface's form, nor one that it can reach.", "known_errors": "This surface's values haven't been checked against measurements. On elemental metals, r²SCAN+rVV10 overbound 14 measured adatoms by a mean 12% of their bonds (0.41 eV), and RPBE erred by 5%. Against nine measured enthalpies of reactions among main-group gases, the bare electronic energies were off by a mean 2% (0.16 eV) in r²SCAN+rVV10, 8% in RPBE, 5% in rev-vdW-DF2 and 2% in HSE06. Against four of tungsten's fluorides, which also lack spin–orbit coupling, r²SCAN+rVV10 overbound by a mean 7% (0.9 eV). Removal energies haven't been checked against measurements, and aren't etch rates. They can jump by several eV between coverages, with how well the hole heals. Of about 1,600 whose remaining atoms another calculation also reached, a fifth were over 10% lower with the rest in its lowest known form. RPBE's removal energies can be far below the others'. In one test each on Si, TiN and HfO₂, relaxing the slabs in RPBE at its own volume raised them by 1, 5 and 19% (up to 0.65 eV), which closed under a fifth of that difference. A second search, twice as hard and from another seed, ended over 0.05 eV a cell above or below the first in 3 of 78 plain overlayers, and in 33 of 76 rebuilt layers. Those 33 differed by a median 3% of the mean reaction energy (0.04 eV), and four by over 10%. On the same structures and one k-point, VASP differed from our DFT code by a mean 0.7% in both 173 reaction energies (0.01 eV) and 100 removal energies (0.03 eV). Lower structures can still have been missed. A rebuilt layer's shift of levels depends on the structure that its search ended in, which all the methods share. In 76 such layers a second search moved it by a mean 22% (0.24 eV) in r²SCAN+rVV10, and by up to 2 eV, with a change of sign. It moved 78 plain overlayers' shifts by a mean 4%, and seven of those by 0.05 to 0.5 eV.", "lowest_structure_in_r²SCAN+rVV10": "Back bonds broken in the cell: 1. Added atoms that lie beneath a neighbour, other than H on N, O or a halogen: 0. Still whole: 0 of the 3 HCl. New bonds among the surface's own atoms: 1 Zr–O.", "reaction_energies_eV (negative is downhill)": [{"reaction": "HCl(g) → HCl(surface, split or whole)", "mean_from_the_starting_surface": {"r²SCAN+rVV10": -2.18, "RPBE": -1.2, "rev-vdW-DF2": -1.91, "HSE06": -1.76}, "methods_on_its_sign": "they agree", "mean_from_1_to_3_in_the_cell": {"r²SCAN+rVV10": -1.84, "RPBE": -0.86, "rev-vdW-DF2": -1.58, "HSE06": -1.43}}], "taking_off_an_atom": {"about": "The energy to take one atom of the surface into the gas, alone or with ligands from within 5 Å. PET-MAD-S ranked up to 12 unlike atoms that have enough within that reach, mostly with only their own and the nearest others, and DFT relaxed what the easiest of those left behind. That had no further search, so each value is an upper bound on its reaction's energy in this cell. A lone atom was taken from a modified site. Bonds and moves are net changes, since a like atom can drop into the hole. Only these products were tried.", "from_this_surface": [{"leaves_as": "H₂O(g)", "its_unpaired_electrons_in_r²SCAN+rVV10": 0, "energy_eV": {"r²SCAN+rVV10": 2.05, "RPBE": 1.13, "rev-vdW-DF2": 1.81, "HSE06": 1.67}, "methods_on_the_sign": "they agree", "bonds_cut": {"Zr–O": 2, "O–H": 2}, "net_bonds_gained_by_the_rest": {"Zr–O": 1}, "its_ligands": "It had none of its 2 ligands, and took 2 from other atoms.", "atoms_tried": 11, "largest_move_of_the_rest_Å": 2.85}]}, "the_modified_layer": {"about": "All in r²SCAN+rVV10, as means over each group. For the surface's own atoms, two numbers are the values before and after the modification. Bonds are judged by distance. A back bond joins two of the starting surface's atoms, other than H and terminal groups, and counts as broken once it's 25% longer or another atom has gone into it. ICOHP (more negative for a stronger covalent bond, and not a bond energy) and the bond order ICOBI come from our DFT code's own, still provisional projection, and compare only between bonds of the same elements. Bader's charges are left out where their basins are in doubt. Löwdin's depend on the projection, and show only trends.", "added_atoms": [{"atoms": "2 Cl, bonded to 2 Zr", "height_over_those_Å": 1.73, "Bader_charge_e": -0.7, "Löwdin_charge_e": -0.35, "Cl–Zr": {"length_Å": 2.639, "range_Å": [2.59, 2.68], "ICOHP_eV": -2.9, "ICOBI": 0.45}}, {"atoms": "1 Cl, bonded to 1 Zr", "height_over_those_Å": 1.95, "Bader_charge_e": -0.69, "Löwdin_charge_e": -0.4, "Cl–Zr": {"length_Å": 2.485, "ICOHP_eV": -4.09, "ICOBI": 0.68}}, {"atoms": "3 H, bonded to 1 O", "height_over_those_Å": 0.57, "Bader_charge_e": 0.62, "Löwdin_charge_e": 0.4, "H–O": {"length_Å": 0.974, "ICOHP_eV": -9.27, "ICOBI": 0.74}}], "lowest_and_highest_added_atom_over_the_starting_top_Å": [0.05, 1.14], "mean_distance_to_the_nearest_like_added_atom_Å": {"H": 3.68, "Cl": 3.54}, "the_surface's_atoms": [{"atoms": "3 O, bonded to 1 H of the added atoms", "rise_Å": 0.13, "Bader_charge_e": [-1.25, -1.31], "change_of_Löwdin_charge_e": -0.03, "back_bonds_an_atom": {"before": 2.0, "kept": 2.0}, "kept_back_bonds": {"to": "Zr", "length_Å": [1.987, 2.16], "ICOHP_eV": [-6.4, -4.04], "ICOBI": [0.924, 0.525]}}, {"atoms": "5 Zr, bonded to 1 Cl of the added atoms", "rise_Å": 0.03, "Bader_charge_e": [2.61, 2.63], "change_of_Löwdin_charge_e": -0.02, "back_bonds_an_atom": {"before": 5.4, "kept": 5.2, "broken": 0.2}, "kept_back_bonds": {"to": "O", "length_Å": [2.102, 2.131], "ICOHP_eV": [-4.83, -4.51], "ICOBI": [0.662, 0.613]}}], "broken_back_bonds_in_the_cell": 1}, "levels_eV": {"about": "The edges are the highest filled and lowest empty levels on the mesh, from the vacuum over the top face. The whole slab's are often states of its untreated back, so the upper half's take only levels with a third or more of their weight above about the starting slab's middle, and can jump by 1 eV or more as a level crosses that share. They are a thin slab's, which may be surface states, and aren't the bulk's ionisation energy or electron affinity.", "edges": {"r²SCAN+rVV10": {"before": {"whole_slab": [-7.68, -3.7], "upper_half": [-8.02, -3.51]}, "after": {"whole_slab": [-7.7, -3.73], "upper_half": [-7.94, -3.47]}}, "HSE06": {"before": {"whole_slab": [-8.43, -3.37], "upper_half": [-8.76, -3.16]}, "after": {"whole_slab": [-8.44, -3.38], "upper_half": [-8.57, -3.1]}}}, "rise_of_the_vacuum_level_over_the_held_atoms'_potential": {"r²SCAN+rVV10": 0.03, "RPBE": 0.07, "rev-vdW-DF2": 0.0, "HSE06": 0.02}}, "other_structures": {"others_that_r²SCAN+rVV10_relaxed_to_within_0.01_to_0.2_eV_a_cell": 2, "some_with_other_sites_or_bonds (which needn't be the next lowest)": [{"r²SCAN+rVV10_energy_above_this_one_eV_a_cell": 0.07, "added_atoms": "3 H bonded to 1 O; 2 Cl bonded to 2 Zr; 1 Cl bonded to 1 Zr. Broken bonds of the surface's own: 0."}]}, "structure": {"about": "Relaxed in r²SCAN+rVV10, in Cartesian Å, and without its 56 deepest atoms.", "cell": [[10.255, 0.0, 0.0], [0.0, 10.464, 0.0], [0.0, 0.0, 29.0]], "added": ["Cl 5.27 5.78 13.22", "H 3.24 3.60 13.14", "Cl 5.42 1.99 12.75", "H 6.92 4.57 12.64", "Cl 8.31 7.19 12.60", "H 1.84 0.43 12.13"], "others": ["O 3.06 3.85 12.23", "O 2.54 6.89 12.05", "O 2.54 1.11 11.98", "O 7.55 4.20 11.98", "O 8.30 1.17 11.88", "O 0.65 9.51 11.84", "O 5.50 9.30 11.75", "O 0.41 4.08 11.60", "Zr 3.75 5.61 11.27", "Zr 4.27 0.26 11.07", "Zr 9.20 5.21 11.05", "Zr 9.49 0.03 10.84", "Zr 7.16 2.41 10.84", "Zr 6.63 8.03 10.82", "Zr 1.59 8.08 10.80", "Zr 1.81 2.88 10.78", "O 0.08 6.79 10.33", "O 5.20 6.73 10.30", "O 0.40 1.49 10.16", "O 5.65 1.21 10.02", "O 3.16 9.29 9.98", "O 8.25 9.08 9.93", "O 3.25 4.12 9.79", "O 8.53 3.76 9.74", "O 7.95 6.40 9.50", "O 3.10 1.40 9.40", "O 2.77 6.64 9.39", "O 8.21 1.21 9.28", "O 6.01 3.66 9.23", "O 0.65 9.09 9.08", "O 5.90 8.88 9.02", "O 0.92 3.69 8.96", "Zr 9.44 7.60 8.54", "Zr 4.36 7.59 8.47", "Zr 4.53 2.48 8.43", "Zr 9.63 2.44 8.38", "Zr 2.12 10.31 8.21", "Zr 7.21 4.93 8.20", "Zr 7.16 10.25 8.16", "Zr 2.13 5.05 8.13"]}, "run_times": ["r²SCAN+rVV10 relaxation of the starting surface in our DFT code, with other functionals' single points, 2 runs (96 atoms): 742 to 1,550 s each on 16 vCPUs (Intel Xeon).", "r²SCAN+rVV10 relaxations of a gas in our DFT code, with other functionals' single points, 2 runs (2 to 3 atoms): 291 to 800 s each on 8 vCPUs (AMD EPYC).", "relaxations with the treatment undone, on the learned potential PET-MAD-S (1.6): 27 s on 16 vCPUs (AMD EPYC 9755).", "HSE06 single points in our DFT code, from r²SCAN+rVV10's states (96 atoms): 938 s on 32 vCPUs (Intel Xeon).", "basin hopping on the learned potentials PET-MAD-XS and PET-MAD-S (1.6), 3 runs (102 atoms): 1,273 to 1,438 s each on 16 vCPUs (AMD EPYC, Intel Xeon).", "random changes to structures, with no calculation: 9 s on 4 vCPUs (Intel Xeon).", "relaxations with a learned potential, and not DFT, 4 runs (102 atoms): 2 to 31 s each on one shared H100.", "r²SCAN+rVV10 relaxations of a coverage's candidates in our DFT code, with other functionals' single points, 2 runs (102 atoms): 767 to 8,133 s each on 16 vCPUs (Intel Xeon, Intel Xeon 6975P-C).", "r²SCAN+rVV10 relaxations of the surfaces that products leave behind, in our DFT code, with other functionals' single points (99 atoms): 784 s on 16 vCPUs (Intel Xeon 6975P-C).", "HSE06 single points in our DFT code, from r²SCAN+rVV10's states (102 atoms): 66 s on one H100."]}